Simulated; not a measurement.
{"formula": "Zn2Ga3", "space_group": "P-3m1", "property": "electric field gradients and quadrupole couplings", "method": {"name": "r²SCAN", "program": "dft", "known_error": "In our tests on 74 crystals, 83 quadrupole couplings of various elements lay typically 10% from the measured ones, and within 25% four times in five, though small ones can be far off."}, "notes": ["The gradients are for atoms at rest. Vzz is the tensor's principal value of largest size. A coupling is the size of eQVzz/h, for the isotope's tabulated quadrupole moment Q (Stone, IAEA, INDC(NDS)-0833, 2021). A site's number counts its element's sites in the structure's order."], "caution": "Some of these results are doubtful; see the notes after them.", "structure": {"cell": {"a": 4.131, "c": 6.014}, "sites": [["Zn", "2d", "1/3", "2/3", 0.1885], ["Ga", "1a", 0, 0, 0], ["Ga", "2d", "1/3", "2/3", 0.6307]], "relaxed_in": "r²SCAN", "starting_structure": "a calculated one from the Alexandria database"}, "values": {"sites": {"Zn": {"Vzz_1e21_V_per_m2": 2.37, "asymmetry": 0.0, "isotope": "67Zn", "quadrupole_coupling_size_MHz": 7.0, "highest_NQR_line_MHz": 2.1}, "Ga1": {"Vzz_1e21_V_per_m2": 5.36, "asymmetry": 0.0, "Vzz_axis": "along c", "isotope": "69Ga", "quadrupole_coupling_size_MHz": 22.2, "highest_NQR_line_MHz": 11.1}, "Ga2": {"Vzz_1e21_V_per_m2": 1.74, "asymmetry": 0.0, "Vzz_axis": "along c (towards a neighbouring Zn)", "isotope": "69Ga", "quadrupole_coupling_size_MHz": 7.19, "highest_NQR_line_MHz": 3.6}}}, "ground_state": {"method": "r²SCAN", "program": "dft", "energy_above_hull_meV_per_atom": 120, "magnetic_order": "none"}, "notes_on_the_results": {"notes": ["By Löwdin's projections, Ga1's p orbital along the axis of Vzz holds 0.69 electrons, and the two across it 0.92 each on average; Ga2's p orbital along the axis of Vzz holds 0.75 electrons, and the two across it 0.73 each on average. These counts move charge from anions to cations, so they compare only between sites with like neighbours, and to about 0.03 electron. In our tests such counts followed large changes of a gradient, but not always those of about 10%.", "At Zn, a coarser mesh of k-points may change the gradient by up to a quarter, or by 0.04 × 10²¹ V/m² where it is small.", "The remaining notes are on the crystal's structure and ground state.", "Another structure of this formula, one from Alexandria in space group C2/m, lies 19 meV per atom below the crystal."]}, "run_times": {"this_property": ["r²SCAN single point with electric field gradients (5 atoms, 5,600 k-points): 8 s on 16 vCPUs (AMD EPYC).", "r²SCAN single point with electric field gradients (5 atoms, 2,304 k-points): 31 s on 4 vCPUs (Intel Xeon).", "r²SCAN single point (5 atoms, 1,152 k-points): 21 s on 4 vCPUs (Intel Xeon).", "Together these used 5.6 vCPU-minutes."]}}